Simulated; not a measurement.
{"formula": "SrPdRhO6", "space_group": "P312", "property": "piezoelectric response", "method": {"name": "r²SCAN, from the Berry phases and stresses of strained cells, the Born charges and the vibrations at Γ, at 0 K, with those charges from Berry phases, and with the electronic permittivity in HSE06, in its magnetic order", "program": "dft", "known_error": "In our tests of r²SCAN on three crystals like wurtzite, d₃₃ was 2 to 20% from the measured one, and a soft crystal's coefficients, or those whose electrons' and atoms' parts largely cancel, can be much further off; none of those tests was on a magnet."}, "notes": ["Perturbation theory here doesn't take r²SCAN with spin, so the electronic permittivity, on which k² and g rest in part, is HSE06's. In our tests HSE06's electronic permittivity was 5% below the measured one in MnO, and 7 to 25% below PBEsol+U's in four oxides.", "The coefficients are the independent ones of one domain, in Voigt's notation, with x along a and y in the plane of a and b. e is for a held strain, and d for a free crystal. Both change sign in the inverted crystal.", "The remaining notes are on the crystal's structure and ground state.", "r²SCAN can choose the wrong magnetic order, or give one to a crystal that really has none."], "caution": "Some of these results are doubtful; see the notes after them.", "structure": {"cell": {"a": 5.173, "c": 5.366}, "sites": [["Sr", "1a", 0, 0, 0], ["Pd", "1d", "1/3", "2/3", 0.5], ["Rh", "1f", "2/3", "1/3", 0.5], ["O", "6l", 0.3755, 0.0073, 0.6998]], "relaxed_in": "r²SCAN", "starting_structure": "a calculated one from the Alexandria database"}, "values": {"largest_longitudinal_e_C_per_m2": 0.13, "largest_longitudinal_d_pC_per_N": 2.3, "largest_shear_d_pC_per_N": 6.6, "size_of_hydrostatic_d_pC_per_N": 0.0, "largest_longitudinal_g_mV_m_per_N": 12.2, "largest_thickness_coupling_k2_percent": 0.0, "largest_shear_thickness_coupling_k2_percent": 0.6, "largest_clamped_film_e31f_C_per_m2": 0.33, "largest_harvesting_figure_GPa": 0.57, "e_C_per_m2": {"e14": -0.18, "e22": -0.13}, "d_pC_per_N": {"d14": -5.8, "d22": -2.3}, "elastic_constants_GPa": {"C11": 194, "C12": 104, "C13": 67.6, "C33": 106, "C44": 41.5, "C15": -13.3}}, "ground_state": {"method": "r²SCAN", "program": "dft", "energy_above_hull_meV_per_atom": 72, "magnetic_order": "antiferromagnetic"}, "notes_on_the_results": {"notes": ["For one entry of the Born tensor of the site Pd, r²SCAN gives 5.20 e and HSE06 gives 7.85 e. So large a difference is rare in our runs, and either calculation's Born charges may be far off, as may any figure that rests on them.", "The longitudinal e is largest in size along the lattice's [1 −1 0], at −0.13 C/m². Of that, +0.30 comes from the electrons with the atoms held, and −0.43 from the atoms' shifts, to which the vibration at 501 cm⁻¹ (90% O, by kinetic energy) gives −0.68.", "A plate's most nearly longitudinal thickness vibration has a coupling k² of under 0.1%, however the plate is cut. A shear thickness vibration's k² is up to 0.6%, with the normal along (x, y, z) = (−0.82, 0.00, 0.57). Its motion is along (x, y, z) = (0.00, 1.00, 0.00), with an e of 0.17 C/m² in size and a stiffness at zero field of 31.5 GPa. The static permittivity along that normal is 19.1.", "In a film that its substrate holds in the plane, the transverse coefficient e₃₁,f, which is the charge on its faces for a stretch in the plane, is up to 0.33 C/m² in size, with the film's normal along the lattice's [1 −1 0]. With that normal, e₃₁,f is +0.33 C/m² for a stretch along (x, y, z) = (0.42, 0.72, −0.55), against −0.08 for one across that. Of the +0.33, −0.89 comes from the electrons with the atoms held, and +1.22 from the atoms' shifts, to which the vibration at 501 cm⁻¹ (90% O, by kinetic energy) gives +1.88. The harvesting figure e₃₁,f²/ε is up to 0.57 GPa, with the normal along the lattice's [1 −1 0], where the film's relative permittivity is 21.4.", "In size, the largest longitudinal d is 2.3 pC/N, along the lattice's [1 −1 0]. The largest voltage coefficient g of a plate with electrodes on its faces, which is d over the free crystal's permittivity, both along its normal, is 12.2 mV m/N, along the lattice's [1 −1 0]. The largest shear coefficient of any cut is 6.6 pC/N in size, with the field along (x, y, z) = (0.94, 0.00, 0.33), and the shear in the plane normal to the field. The crystal isn't polar, so an equal pressure on all sides gives no polarisation.", "A comparison in PBEsol, with a U of 3.5 eV on Rh, on the crystal relaxed again, gave no result. In PBEsol+U the least direct gap is only 0.22 eV, under our limit of 0.3 eV, below which the response to a field may not be converged. That relaxation, and any run in PBEsol with phonons or Berry phases, count in this record's times, but not in its values.", "The remaining notes are on the crystal's structure and ground state.", "Without a U, the gap in r²SCAN of a compound with moments on an open d shell can be several times too narrow.", "The ground state leaves out spin–orbit coupling, which is strong on Rh, and can change or remove the moments, and with them the order and any gap."]}, "run_times": {"this_property": ["r²SCAN finite-difference Γ-point phonons with their ground state (18 atoms, 196 k-points, spin-polarised): 7.1 min on 16 vCPUs (Intel Xeon).", "r²SCAN single point with Berry-phase polarisation, 15 runs (18 atoms, spin-polarised): from 13 s to 1.9 min (both of those: 196 k-points) on 16 vCPUs (Intel Xeon), summing to 14 min.", "HSE06 single point (18 atoms, 48 k-points, spin-polarised): 69 s on 16 vCPUs (Intel Xeon).", "HSE06 DFPT permittivity and Born charges with their ground state (18 atoms, 48 k-points, further k-points of its own for the field's response, spin-polarised): 11 min on 32 vCPUs (Intel Xeon).", "PBEsol+U single point, 10 runs (18 atoms, spin-polarised): from 5 s (32 k-points, light settings) to 21 s (48 k-points) on 4 vCPUs (Intel Xeon), summing to 2.4 min.", "PBEsol+U search for the lowest filling of the orbitals, 2 runs (18 atoms, 12 k-points, spin-polarised, light settings): 5 to 9 s each on 4 vCPUs (Intel Xeon).", "PBEsol+U relaxation (18 atoms, 75 k-points, spin-polarised, 5 steps): 13 s on 16 vCPUs (Intel Xeon).", "PBEsol+U single point with band energies, 3 runs (18 atoms, 196 k-points, spin-polarised): from 17 s (bands at 22 k-points) to 25 s (bands at 87 k-points) on 16 vCPUs (Intel Xeon), summing to 65 s.", "Together these used 12 vCPU-hours."]}}